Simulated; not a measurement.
{"formula": "BaZr4(PO4)6", "space_group": "R-3", "property": "point defect", "of": {"defect": "Zr on Ba's site"}, "method": {"name": "HSE06 supercell at one k-point, with the atoms held where r²SCAN left them after a search in PBEsol, and corrected for its size", "program": "VASP 6.6.1, with our DFT code for the band gap and the permittivities, and pydefect 0.10.1 for the correction"}, "notes": ["Charges from +3 to −2 were calculated, in a supercell of 105 atoms whose images lie 9.5 Å apart. There, at one mean-value k-point, away from Γ, VASP relaxed 25 defect structures with PBEsol, and then, with r²SCAN, the best at each charge that the defect held. A relaxation stops, often at its first step in the second functional, once it is predicted to gain under 4 meV more in the first or 8 meV in the second, and that gain is counted. One that runs out of steps may have up to 50 meV left. The size correction (after Kumagai and Oba) uses a static permittivity of 9.3 to 12.1 by axis.", "VASP then ran HSE06 on five of the defect's structures and on the perfect cell, with the atoms held. Those are the states that were stable in r²SCAN or might become so, with any other spin that lay lowest in PBEsol but that neither of the two could hold, and the hybrid hasn't tested any other charge. The valence-band top is the perfect cell's highest level, moved by r²SCAN's step from its k-point to the true top, and the gap of 6.4 eV is HSE06's by our DFT code.", "Where Zr has a partly filled d or f shell, its levels are less sure, since its structures and spins come from semilocal functionals, and a hybrid too can misplace such a shell.", "Each charge's spin was chosen at a k-point that splits degenerate levels, and in PBEsol unless another came close there, so a higher one may be the true one. Only the nearest neighbours are listed, so longer bonds may be left out.", "The remaining notes are on the crystal's structure and ground state.", "The gap in r²SCAN is typically 20 to 30% too narrow, by our tests."], "caution": "Some of these results are doubtful; see the notes after them.", "structure": {"cell": {"a": 8.673, "c": 24.121}, "sites": [["Ba", "3a", 0, 0, 0], ["Zr", "6c", 0, 0, 0.1509], ["Zr", "6c", 0, 0, 0.3522], ["P", "18f", 0.0049, 0.2885, 0.7483], ["O", "18f", -0.0201, 0.1818, 0.8013], ["O", "18f", -0.0047, 0.8129, 0.9073], ["O", "18f", 0.0733, 0.223, 0.7002], ["O", "18f", 0.0573, 0.2194, 0.3989]], "relaxed_in": "r²SCAN", "starting_structure": "a measured one from the Crystallography Open Database"}, "values": {"host_band_gap_eV": 6.43, "stable_charges": null, "transition_levels": [{"charges": "+2/+1", "above_valence_band_eV": 3.42, "below_conduction_band_eV": 3.01}, {"charges": "+1/0", "above_valence_band_eV": 4.41, "below_conduction_band_eV": 2.02}, {"charges": "0/-2", "above_valence_band_eV": null, "below_conduction_band_eV": null}]}, "ground_state": {"method": "r²SCAN", "program": "our DFT code", "energy_above_hull_meV_per_atom": 0, "magnetic_order": "none"}, "notes_on_the_results": {"notes": ["The study in r²SCAN has these doubts. At a charge of −2, but for the move of the conduction-band bottom to HSE06's, electrons are bound hardly more deeply than in the perfect crystal, if at all, and may lie on the host. So that charge isn't counted. Whether a charge more negative than −1 is stable isn't known, since that turns on an energy that this method can't give. The hybrid ran only on its structures, so a level beside a charge of −2 isn't settled here either.", "As the Fermi level rises through the gap, the defect's charge seems to go from +2 to +1, then 0, then −2. (+2/+1) lies 3.42 eV above the valence-band top and 3.01 eV below the conduction-band bottom. (+1/0) lies 4.41 eV above the valence-band top and 2.02 eV below the conduction-band bottom. (0/−2) isn't settled, and came out 6.10 eV above the valence-band top and 0.33 eV below the conduction-band bottom. It takes more than one electron at once, but there the charge −1 lies 0.01 eV higher, so near that a negative U isn't shown.", "Counting from the valence-band top, the study from r²SCAN's energies, in the same gap, has (+2/+1) at 3.64 eV; (+1/0) at 4.36 eV; (0/−1) at 5.81 eV; (−1/−2) at 6.29 eV. Not all of that study's levels are settled.", "At a charge of +2, it has 7 O at 2.21 to 2.33 Å, where Ba had 6 O at 2.75 Å (of which 1 O is now 3.77 Å away), and lies 0.9 Å off the site, and 8 O atoms have moved 0.6 to 0.7 Å towards the defect's site. At a charge of +1, with one unpaired electron and 97% of the atoms' spin on one Zr, it has 7 O at 2.24 to 2.63 Å, where Ba had 6 O at 2.75 Å (of which 1 O is now 3.72 Å away), and lies 0.9 Å off the site. At a charge of 0, with two unpaired electrons and 95% of the atoms' spin on one Zr, it has 6 O at 2.40 to 2.65 Å, where Ba had 6 O at 2.75 Å. At a charge of −2, with two unpaired electrons and 96% of the atoms' spin on three Zr, it has 6 O at 2.38 to 2.57 Å, where Ba had 6 O at 2.75 Å.", "At a charge of −2, HSE06 leaves a force of 1.1 eV/Å, net of any in the perfect cell, on an atom, so that state might gain up to some tenths of an eV by relaxing.", "HSE06 often makes so wide a gap too narrow, by a few tenths of an eV or, in the widest, by over 2 eV, so levels may lie further from one edge or both than is given, and one just inside the true gap may be missed."], "on_the_method": {"known_error": "This sort of defect wasn't checked systematically, but donors' levels deeper than 0.1 eV were 0.3 eV from measured ones on average, and anion vacancies' 0.5 eV."}}, "run_times": {"this_property": ["Our DFT code, r²SCAN single point (35 atoms, 25 k-points): 15 s on 4 vCPUs (AMD EPYC).", "Our DFT code, HSE06 single point with band energies (35 atoms, 16 k-points, bands at 2 k-points): 2.0 min on 16 vCPUs (AMD EPYC).", "Our DFT code, r²SCAN single point with band energies (35 atoms, 50 k-points, bands at 4 k-points): 12 s on 16 vCPUs (AMD EPYC).", "Our DFT code, r²SCAN DFPT Γ-point phonons, permittivity and Born charges with their ground state (35 atoms, 25 k-points, further k-points of its own for the field's response): 83 s on 16 vCPUs (AMD EPYC).", "pydefect, finite-size charge corrections, 27 runs: 2 to 5 s each on 4 vCPUs, summing to 75 s.", "Its runs, timed or not, include those on the perfect crystal, and the semilocal search for the defect's structures."]}}